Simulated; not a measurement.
{"formula": "CaB4O7", "space_group": "Pmn2_1", "property": "point defect", "of": {"defect": "Dy on Ca's site"}, "method": {"name": "HSE06 supercell at one k-point, with the atoms held where r²SCAN left them after a search in PBEsol, and corrected for its size, with the 4f electrons of Dy held in the core, as many as Dy³⁺ has", "program": "VASP 6.6.1, with our DFT code for the band gap and the permittivities, and pydefect 0.10.1 for the correction", "known_error": "This sort of defect wasn't checked systematically, but donors' levels deeper than 0.1 eV were 0.3 eV from measured ones on average, and anion vacancies' 0.5 eV; any level at which the 4f shell of Dy gains or loses an electron is missing, and so is any charge that needs one."}, "notes": ["Charges from +1 to −3 were calculated, in a supercell of 120 atoms whose images lie 9.5 Å apart. There, at one mean-value k-point, away from Γ, VASP relaxed 19 defect structures with PBEsol, and then, with r²SCAN, the best at each charge that the defect held. A relaxation stops, often at its first step in the second functional, once it is predicted to gain under 4 meV more in the first or 8 meV in the second, and that gain is counted. One that runs out of steps may have up to 50 meV left. The size correction (after Kumagai and Oba) uses a static permittivity of 9.9 to 13.5 by axis.", "The 4f electrons of Dy are held in the core, so any band edge, level or trapping that they would bring is left out.", "This Dy has its usual valence at a charge of +1, so at −1 and −2 the last electrons may be trapped on the host's atoms beside it. Only the nearest neighbours are listed, so longer bonds may be left out.", "The remaining notes are on the crystal's structure and ground state.", "A real form can lie above another if it is made at high pressure or temperature. DFT can also misrank two forms, as r²SCAN puts rutile above anatase, and hcp Co above bcc.", "The gap in r²SCAN is typically 20 to 30% too narrow, by our tests."], "caution": "Some of these results are doubtful; see the notes after them.", "structure": {"cell": {"a": 10.583, "b": 4.367, "c": 4.192}, "sites": [["Ca", "2a", 0, 0.1955, 0], ["B", "4b", 0.1206, 0.6731, 0.4933], ["B", "4b", 0.2493, 0.8218, 0.0164], ["O", "2a", 0, 0.7831, 0.6033], ["O", "4b", 0.1336, 0.7229, 0.1529], ["O", "4b", 0.1378, 0.3522, 0.5704], ["O", "4b", 0.2251, 0.8629, 0.6571]], "relaxed_in": "r²SCAN", "starting_structure": "a calculated one from the Materials Project"}, "values": {"host_band_gap_eV": 8.59, "stable_charges": [1, -1, -2], "transition_levels": [{"charges": "+1/-1", "above_valence_band_eV": 6.11, "below_conduction_band_eV": 2.48}, {"charges": "-1/-2", "above_valence_band_eV": 7.6, "below_conduction_band_eV": 0.99}]}, "ground_state": {"method": "r²SCAN", "program": "our DFT code", "energy_above_hull_meV_per_atom": 6, "magnetic_order": "none"}, "notes_on_the_results": {"notes": ["VASP then ran HSE06 on five of the defect's structures and on the perfect cell, with the atoms held. Those are the states that were stable in r²SCAN or might become so, and the hybrid hasn't tested any other charge. The valence-band top is the perfect cell's highest level, moved by r²SCAN's step from its k-point to the true top, and the gap of 8.6 eV is HSE06's by our DFT code.", "As the Fermi level rises through the gap, the defect's charge goes from +1 to −1, then −2. (+1/−1) lies 6.11 eV above the valence-band top and 2.48 eV below the conduction-band bottom. It takes more than one electron at once (negative U), and there the charge 0 lies 0.67 eV higher. (−1/−2) lies 7.60 eV above the valence-band top and 0.99 eV below the conduction-band bottom.", "Counting from the valence-band top, the study from r²SCAN's energies, in the same gap, has (+1/−1) at 6.13 eV; (−1/−2) at 7.67 eV.", "At a charge of +1, it has 9 O at 2.33 to 2.87 Å, where Ca had 9 O at 2.42 to 2.88 Å. At a charge of −1, it has 7 O at 2.30 to 2.63 Å and 2 B at 2.57 Å, where Ca had 9 O at 2.42 to 2.88 Å (of which 2 O are now 3.11 Å away), and 2 B atoms have moved 0.7 Å towards the defect's site. At a charge of −2, with one unpaired electron and 91% of the atoms' spin on one Dy, it has 9 O at 2.40 to 3.06 Å and 2 B at 2.60 Å, where Ca had 9 O at 2.42 to 2.88 Å, and 2 B atoms have moved 0.7 Å towards the defect's site.", "HSE06 often makes so wide a gap too narrow, by a few tenths of an eV or, in the widest, by over 2 eV, so levels may lie further from one edge or both than is given, and one just inside the true gap may be missed.", "The remaining notes are on the crystal's structure and ground state.", "The crystal lies 6 meV per atom above another structure of this formula, one from the Materials Project in space group P2_1/c."]}, "run_times": {"this_property": ["Our DFT code, r²SCAN single point (24 atoms, 60 k-points): 12 s on 4 vCPUs (AMD EPYC).", "Our DFT code, HSE06 single point with band energies (24 atoms, 36 k-points, bands at 2 k-points): 41 s on 16 vCPUs (AMD EPYC).", "Our DFT code, r²SCAN single point with band energies (24 atoms, 147 k-points, bands at 4 k-points): 20 s on 4 vCPUs (AMD EPYC).", "Our DFT code, r²SCAN DFPT Γ-point phonons, permittivity and Born charges with their ground state (24 atoms, 60 k-points, further k-points of its own for the field's response): 46 s on 16 vCPUs (AMD EPYC).", "pydefect, finite-size charge corrections, 24 runs: 2 to 4 s each on 4 vCPUs (AMD EPYC), summing to 58 s.", "Its runs, timed or not, include those on the perfect crystal, and the semilocal search for the defect's structures."]}}